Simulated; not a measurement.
{"formula": "Li4Mn3VS8", "space_group": "R-3m", "property": "band gap", "method": {"name": "HSE06, without phonons or spin–orbit coupling", "program": "dft", "known_error": "In our tests HSE06 and r²SCAN disagreed on which magnets are half-metals, as on Co₂MnSi and Co₂FeSi, and we have no test of one spin's gap against measurement."}, "notes": ["HSE06 exaggerates a metal's splitting of the spins, and can make a half-metal of one that really has no such gap, or no moments.", "The calculation keeps the crystal's symmetry, so it could miss a gap that needs orbitals or charges to order, or atoms to pair.", "The remaining notes are on the crystal's structure and ground state.", "Without a U, r²SCAN can turn an insulating sulfide or selenide with moments into a metal, as r²SCAN did GaV₄S₈ in our tests, though most such metals had no gap in HSE06 either.", "r²SCAN can give a metal moments that are too large, or that the real one lacks, and can choose the wrong order."], "caution": "The crystal's structure or ground state is in some doubt; see the notes after the results.", "structure": {"cell": {"a": 7.091, "c": 17.885}, "sites": [["Li", "3a", 0, 0, 0], ["Li", "9e", 0.5, 0, 0], ["Mn", "9d", 0.5, 0, 0.5], ["V", "3b", 0, 0, 0.5], ["S", "6c", 0, 0, 0.2428], ["S", "18h", 0.1652, 0.8348, 0.576]], "relaxed_in": "r²SCAN", "starting_structure": "a calculated one from the Alexandria database"}, "values": {"band_gap_eV": 0.0, "gap_of_one_spin_eV": 2.61}, "ground_state": {"method": "r²SCAN", "program": "dft", "energy_above_hull_meV_per_atom": 19, "band_gap_eV": 0.0, "magnetic_order": "ferromagnetic"}, "notes_on_the_results": {"notes": ["It is a half-metal in HSE06: the minority spin has a gap of 2.61 eV, with the Fermi level about 0.9 eV above the gap's lower edge.", "In r²SCAN it is a half-metal too.", "The remaining notes are on the crystal's structure and ground state.", "The V ions lie on a symmetry axis and, by a rough count from the net moment, may have their d level partly filled, and no run started from a Jahn–Teller distortion that alternates from ion to ion. So r²SCAN could have missed a gap that needs such a distortion, or an order of the orbitals or charges."]}, "run_times": {"this_property": ["HSE06 single point with band energies, 2 runs (16 atoms, 4×4×4 k-mesh, bands at 3 k-points, spin-polarised): 1.9 to 2.1 min each on 16 vCPUs (Intel Xeon).", "PBEsol+U single point, 6 runs (16 atoms, 2×2×2 k-mesh, spin-polarised): 7 to 16 s each on 4 vCPUs (Intel Xeon), summing to 71 s.", "PBEsol+U search for the lowest filling of the orbitals (16 atoms, 2×2×2 k-mesh, spin-polarised, light settings): 39 s on 4 vCPUs (Intel Xeon).", "Together these used 71 vCPU-minutes."]}}